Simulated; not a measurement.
{"formula": "Al5S8", "space_group": "F-43m", "property": "relaxed structure and formation energy", "method": {"name": "r²SCAN", "program": "dft", "known_error": "On compounds other than oxides and halides in our tests, it missed measured formation enthalpies by 0.06 eV per atom and volumes by 1.6% on average. Its competing phases and elements may have used any of our builds. Put on one zero, their energies agreed within 0.13 meV per atom in nine of ten, but about one magnetic run in fifty ended in another state."}, "notes": ["A learned potential took the relaxation's first steps, and DFT finished it. No distortion of lower symmetry was looked for, except any that an order of spins or orbitals brings, so the crystal may be unstable against one.", "The hull is built from a list of measured and predicted phases of these elements, in the same method. Most of those were relaxed by a learned potential and then loosely by DFT, which in a few left the potential's cell as it was.", "The states at the Fermi level are averaged over about 0.1 eV.", "A label such as Al1 counts that element's sites, in the structure's order.", "The formation energy is relative to fcc Al and orthorhombic S₈.", "Our list of phases has no other structure of this formula, so none was compared.", "The relaxed crystal is itself among the listed phases, one from the Materials Project."], "caution": "Some of these results are doubtful; see the notes after them.", "structure": {"cell": {"a": 9.891}, "sites": [["Al", "4a", 0, 0, 0], ["Al", "16e", 0.3827, 0.3827, 0.3827], ["S", "16e", 0.1334, 0.1334, 0.1334], ["S", "16e", 0.6205, 0.6205, 0.6205]], "relaxed_in": "r²SCAN", "before_relaxation": {"source": "a calculated one from the Alexandria database", "space_group": "F-43m", "cell": {"a": 9.934}, "sites": [["Al", "4a", 0, 0, 0], ["Al", "16e", 0.3836, 0.3836, 0.3836], ["S", "16e", 0.1337, 0.1337, 0.1337], ["S", "16e", 0.6213, 0.6213, 0.6213]]}}, "values": {"formation_energy_eV_per_atom": -1.121, "energy_above_hull_meV_per_atom": 75, "cohesive_energy_eV_per_atom": 4.32, "band_gap_eV": 0.0, "states_at_fermi_level_per_eV_per_atom": 0.37, "unenhanced_sommerfeld_coefficient_mJ_per_K2_per_mol_of_atoms": 0.88, "density_g_per_cm3": 2.69, "volume_Å3_per_atom": 18.61, "magnetic_order": "ferromagnetic", "kind_of_order_is_decided_in_this_method": true, "net_moment_μB_per_formula_unit": 0.99, "dimensions_of_bonding": 3, "is_polar": false, "nearest_neighbours_Å": {"Al–S": 2.29}, "neighbours": {"Al1": "4 S at 2.29 Å [AlS₄ tetrahedron]", "Al2": "6 S (3 at 2.35 and 3 at 2.48 Å) [AlS₆ octahedron, angles 82 to 93°]", "S1": "4 Al (1 at 2.29 and 3 at 2.48 Å)", "S2": "3 Al at 2.35 Å"}, "shortest_distances_of_other_pairs_Å": {"Al–Al": 3.28}, "lowest_mixture_of_other_formulas": [{"formula": "Al2S3", "space_group": "I4_1/amd", "share_of_atoms": 0.962, "formation_energy_eV_per_atom": -1.244, "structure_is_from": "the Materials Project"}, {"formula": "S", "share_of_atoms": 0.038}], "energy_above_that_mixture_meV_per_atom": 75}, "notes_on_the_results": {"notes": ["Through its 4 S, Al1 shares corners with 12 Al (Al–S–Al 120°). Through its 6 S, Al2 shares edges with 6 Al, and corners with 3 Al (Al–S–Al 120°).", "DFT often gives a metal weak moments that the real one lacks, so this one's may not be real."]}, "run_times": {"relaxation_and_ground_state": ["The learned potential PET-MAD, first guess at the structure, which DFT may not use (13 atoms): 15 s on 4 vCPUs (AMD EPYC).", "r²SCAN single point, 7 runs (13 atoms): from 7 s (5×5×5 k-mesh, light settings) to 25 s (5×5×5 k-mesh, spin-polarised, light settings) on 4 vCPUs, summing to 94 s.", "r²SCAN single point, 4 runs (26 atoms, 64 k-points, spin-polarised, light settings): 10 to 14 s each on 16 vCPUs, summing to 48 s.", "r²SCAN relaxation, 2 runs (13 atoms, 5 steps): 9 s (7×7×7 k-mesh) and 13 s (6×6×6 k-mesh, spin-polarised) on 16 vCPUs (AMD EPYC).", "r²SCAN single point with band energies (13 atoms, 7×7×7 k-mesh, bands at 45 k-points, spin-polarised): 12 s on 16 vCPUs (AMD EPYC).", "r²SCAN single point with band energies (13 atoms, 7×7×7 k-mesh, bands at 2 k-points, spin-polarised): 21 s on 4 vCPUs (AMD EPYC).", "Together these used 31 vCPU-minutes."]}}